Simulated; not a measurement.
{"formula": "LaSi", "space_group": "Cmcm", "property": "surface energy and work function", "of": {"face": "(1 0 0)", "termination": "LaSi, with LaSi at 2.30 Å beneath it as cut"}, "method": {"name": "r²SCAN on a slab", "program": "dft", "known_error": "In our r²SCAN tests on four faces of Fe and Ni, work functions were 0.25 to 1.0 eV too low, and Fe's mean surface energy matched measurement; other magnets' are untested."}, "notes": ["The slab was started in the crystal's magnetic order, and no other was tried at the face.", "The surface stress is rough: in our test on one face of a metal, it went from 0.8 to 1.9 N/m with the mesh and the thickness.", "The cut breaks 26.8 La–Si (3.15 to 3.25 Å) and 4.5 La–La (3.79 Å) bonds per nm², for the two new faces together.", "The slab is bare and stoichiometric. A learned potential (PET-OMat) chose its cut and starting positions, from which r²SCAN relaxed it. A reconstruction may have been missed, and no other thickness was tried."], "caution": "The crystal's structure or ground state is in some doubt; see the notes after the results.", "values": {"surface_energy_J_per_m2": 1.32, "work_function_eV": 3.25, "tensile_surface_stress_averaged_over_directions_N_per_m": 0.6, "outer_atoms_move_out_from_slab_middle_A": {"La": -0.11, "Si": -0.11}}, "structure": {"cell": {"a": 4.609, "b": 13.468, "c": 6.65}, "sites": [["La", "4c", 0, 0.0517, 0.25], ["La", "4c", 0, 0.7754, 0.25], ["Si", "8f", 0, 0.4089, 0.0639]], "relaxed_in": "r²SCAN", "starting_structure": "a calculated one from the Materials Project", "slab": {"atoms": 40, "thickness_A": 11.5, "surface_cell": {"a": 6.65, "b": 13.47, "gamma": 90.0}}}, "ground_state": {"method": "r²SCAN", "program": "dft", "energy_above_hull_meV_per_atom": 0, "magnetic_order": "ferromagnetic", "kind_of_order_is_decided_in_this_method": false}, "notes_on_the_results": {"notes": ["The remaining notes are on the crystal's structure and ground state.", "The magnetic order is undecided, since a rougher run with opposed spins, which are slight within the atomic spheres, ended near or below parallel spins and wasn't followed up. DFT often gives a metal weak moments that the real one lacks, so this one's may not be real."]}, "run_times": {"this_property": ["The learned potential PET-OMat, first guess at the structure, which DFT may not use (8 atoms): 8 s on 4 vCPUs (Intel Xeon).", "The learned potential PET-OMat, screening and relaxations of candidate slabs, 3 runs (at most 96 atoms): from 30 s (1 face) to 89 s (13 faces) on 16 vCPUs, summing to 2.5 min.", "r²SCAN relaxation in a fixed cell, 3 runs (spin-polarised, cell with vacuum): from 78 s (16 atoms, 48 k-points, 5 steps) to 5.2 min (24 atoms, 32 k-points, 7 steps) on 16 vCPUs (AMD EPYC), summing to 8.9 min.", "r²SCAN single point, 6 runs (spin-polarised): from 67 s (16 atoms, 108 k-points, cell with vacuum) to 4.4 min (24 atoms, 72 k-points, cell with vacuum) on 16 vCPUs (AMD EPYC), summing to 15 min.", "Together these used 7.0 vCPU-hours.", "These runs were for 3 cuts of its faces together."]}}